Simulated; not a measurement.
{"formula": "InAl7N8", "space_group": "Cm", "property": "point defect", "of": {"defect": "N on In's site"}, "method": {"name": "r²SCAN supercell at one k-point, searched from several starting structures in PBEsol, corrected for its size, and set against HSE06's band edges, with the energies of the states that are stable or nearly so from a larger supercell of 128 atoms", "program": "VASP 6.6.1, with our DFT code for the band edges and the permittivity, and pydefect 0.10.1 for the correction", "known_error": "This sort of defect wasn't checked systematically, but donors' levels deeper than 0.1 eV were 0.4 eV from measured ones on average, and anion vacancies' 0.6 eV; formation energies were 0.5 eV off for Schottky and Frenkel pairs, nearly all in halides, and a like calculation of neutral oxygen vacancies was 0.8 eV off; those tests had no larger supercell."}, "notes": ["Charges from +2 to −2 were calculated, in a supercell of 64 atoms whose images lie 9.8 Å apart. There, at one mean-value k-point, away from Γ, VASP relaxed 21 defect structures with PBEsol, and then, with r²SCAN, the best at each charge that the defect held. A relaxation stops, often at its first step in the second functional, once it is predicted to gain under 4 meV more in the first or 8 meV in the second, and that gain is counted. One that runs out of steps may have up to 50 meV left. The size correction (after Kumagai and Oba) uses a static permittivity of 8.2 to 9.5 by axis.", "The remaining notes are on the crystal's structure and ground state.", "The gap in r²SCAN is typically 20 to 30% too narrow, by our tests."], "caution": "Some of these results are doubtful; see the notes after them.", "structure": {"cell": {"a": 10.17, "b": 6.314, "c": 7.463, "beta": 132.77}, "sites": [["In", "2a", 0, 0, 0], ["Al", "2a", 0.0872, 0, 0.6678], ["Al", "2a", 0.5007, 0, 0.0077], ["Al", "2a", 0.5767, 0, 0.6676], ["Al", "4b", 0.2497, 0.2528, 0.5039], ["Al", "4b", 0.3372, 0.2498, 0.1753], ["N", "2a", 0.2086, 0, 0.0022], ["N", "2a", 0.277, 0, 0.6696], ["N", "2a", 0.6919, 0, 0.0059], ["N", "2a", 0.7505, 0, 0.6437], ["N", "4b", 0.0273, 0.2674, 0.1858], ["N", "4b", 0.4389, 0.2528, 0.5055]], "relaxed_in": "r²SCAN", "starting_structure": "an ordered model of a disordered alloy, made by putting other elements into a structure from the Materials Project or the Crystallography Open Database and relaxing it with the learned potential PET-OMat"}, "values": {"host_band_gap_eV": 4.53, "stable_charges": null, "transition_levels": [{"charges": "+2/+1", "above_valence_band_eV": 1.22, "below_conduction_band_eV": 3.31}, {"charges": "+1/0", "above_valence_band_eV": 2.43, "below_conduction_band_eV": 2.1}, {"charges": "0/-1", "above_valence_band_eV": 2.61, "below_conduction_band_eV": 1.92}, {"charges": "-1/-2", "above_valence_band_eV": null, "below_conduction_band_eV": null}], "formation_energy_with_fermi_level_at_valence_band_top_eV": {"+2": 3.14, "+1": 4.36, "0": 6.79, "-1": 9.4, "-2": 13.16}, "formation_energy_with_fermi_level_in_mid_gap_eV": 6.63, "growth_for_these_energies": {"chemical_potentials_from_elements_at_0_K_eV": {"N": -0.2, "In": 0.0}, "in_equilibrium_with": ["the phases into which the crystal would decompose, in its place", "elemental In", "solid AlN from the Materials Project"]}, "unpaired_electrons": {"+2": 0, "+1": 1, "0": 0, "-1": 1, "-2": 0}, "capture_of_a_carrier": {"charge_before": 0, "captures": "hole", "zero_phonon_line_eV": 2.43, "relaxation_energy_eV": 0.8, "mean_phonon_energy_meV": 62, "huang_rhys_factor": 12.8, "classical_barrier_to_nonradiative_capture_eV": 0.84, "emission_peak_if_radiative_eV": 1.63, "emission_width_at_300_K_eV": 0.57}}, "ground_state": {"method": "r²SCAN", "program": "our DFT code", "energy_above_hull_meV_per_atom": 46, "magnetic_order": "none"}, "notes_on_the_results": {"notes": ["Aligned by the mean electrostatic potential, HSE06's valence-band top lies 0.64 eV below r²SCAN's, and its conduction-band bottom 0.08 eV above r²SCAN's, whose gap is 3.81 eV with the supercell's settings. Unless it is said below, a deep level stays put while those edges move, so its depth changes by that edge's shift.", "With r²SCAN, VASP also relaxed the states that are stable or nearly so in a larger supercell, of 128 atoms whose images lie 12.0 Å apart, and corrected them likewise. That changed their energies by +0.16 eV at +2, +0.12 eV at +1, +0.20 eV at 0, −0.01 eV at −1 and −0.13 eV at −2. The results include those changes, while the structures, the relaxation that follows a capture and any other state's energy are the first cell's. Counting from the valence-band top, the first cell alone gave (+2/+1) at 1.26 eV; (+1/0) at 2.34 eV; (0/−1) at 2.82 eV; (−1/−2) at 3.88 eV. Not all of that is settled. A still larger cell might move (0/−1), (−1/−2) and the formation energy by up to as much again, either way.", "At a charge of +2, it has 4 N at 1.54 to 1.57 Å, where In had 4 N at 2.08 to 2.11 Å. At a charge of +1, with one unpaired electron and 78% of the atoms' spin on two N, it has 3 N at 1.48 Å, where In had 4 N at 2.08 to 2.11 Å, and lies 0.4 Å off the site. At a charge of 0, it has 3 N at 1.54 to 1.57 Å, where In had 4 N at 2.08 to 2.11 Å, and lies 0.3 Å off the site. At a charge of −1, with one unpaired electron and 67% of the atoms' spin on one N, it has 2 N at 1.47 Å, where In had 4 N at 2.08 to 2.11 Å, and lies 1.1 Å off the site. At a charge of −2, it has 2 N at 1.57 Å, where In had 4 N at 2.08 to 2.11 Å, and lies 1.1 Å off the site.", "By these energies the crystal can't form from N₂ at 1000 K and 1 bar (−1.03 eV for N), so, of the growths that its competing phases allow, the one that needs the least of that gas is taken, whether or not it is the best. These energies put the crystal 46 meV per atom above its competing phases of other formulas, so it is taken as level with them, which narrows the chemical potentials' range or fixes them.", "At a charge of 0 the defect can capture a hole from the valence-band top, which frees 2.43 eV. The atoms then move, by 2.0 amu^½ Å in mass-weighted distance, and give 0.80 eV to phonons, so the emission peaks at 1.63 eV. Of that relaxation, 0.22 eV is the correction for the cell's size, mostly for the ions' polarisation beyond it. The motion and its forces are only those within the cell. By the forces that set off that motion, the phonons' mean energy is 62 meV, and so the Huang–Rhys factor is 13. That makes the band 0.52 eV wide at half its height in the cold, and 0.57 eV at 300 K. The two states' parabolas cross 0.84 eV up, which is the classical barrier to capture without light. Any error in HSE06's gap passes into these energies. Stiff modes rule the phonons' mean energy, so the Huang–Rhys factor is a lower bound. In our tests in GaN, this method's emission peaks were 0.15 to 0.9 eV too low.", "A separate search, for the crystal's doping limits, found this defect lower in the first supercell, with a formation energy at the valence-band top of 16.67 eV at a charge of −3 and 22.00 eV at −4. So which charges are stable isn't settled, nor is any level or energy that this undercuts.", "These numbers aren't settled, and are only for information. The charges that came out stable are +2, +1, 0, −1 and −2. Counted from the valence-band top, the runs put the level (−1/−2) at 3.76 eV.", "The size correction reaches 1.6 eV in the first supercell, so the energy at a charge of −2 is less sure. The charge 0 is stable by only 0.09 eV, which is within this method's error, so it may not be stable at all. Only the nearest neighbours are listed, so longer bonds may be left out. HSE06 often makes so wide a gap too narrow, by a few tenths of an eV or, in the widest, by over 2 eV, so levels may lie further from one edge or both than is given, and one just inside the true gap may be missed. The edges' error also passes into the formation energies of charged states, and of those with a shallow or localised carrier."]}, "run_times": {"this_property": ["Our DFT code, r²SCAN single point (16 atoms, 63 k-points): 10 s on 4 vCPUs (AMD EPYC).", "Our DFT code, HSE06 single point (16 atoms, 32 k-points): 27 s on 16 vCPUs (AMD EPYC).", "Our DFT code, r²SCAN single point with band energies (16 atoms, 108 k-points, bands at 4 k-points): 10 s on 4 vCPUs (AMD EPYC).", "Our DFT code, r²SCAN DFPT Γ-point phonons, permittivity and Born charges with their ground state (16 atoms, 63 k-points, 63-point k-mesh for the density and further k-points of its own for the field's response): 34 s on 16 vCPUs (Intel Xeon).", "pydefect, finite-size charge corrections, 24 runs: 2 to 3 s each on 4 vCPUs, summing to 56 s.", "Its runs, timed or not, include those on the perfect crystal, and any on an element, but not those behind its hull of competing phases."]}}